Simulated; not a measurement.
{"formula": "Ba2GaF8", "space_group": "P-1", "property": "phonon spectrum", "method": {"name": "harmonic phonons by finite displacements in r²SCAN", "program": "Our DFT code for the forces and phonopy 4.13 for the interpolation, with our own scripts for the force constants and sums", "known_error": "In our tests of r²SCAN, 11 of 136 crystals with a measured structure had an imaginary mode, and in 7 crystals whose lowest mode was at 20i to 73i cm⁻¹, VASP's lay within 9 cm⁻¹ of it."}, "notes": ["The force constants are from frozen waves at 12 distinct wavevectors, on a superlattice that is at least 13 Å across.", "The k-mesh stands for a supercell 43 Å across, and not the 48 or more that we aim at in a metal, to keep within our limits on one calculation's memory and time.", "The electrons are smeared by 0.15 eV, which weakens any anomaly that comes from the Fermi surface.", "The zone's boundary is listed only where a wave doubles the cell.", "The k-points can move a metal's low modes far: in our tests a denser mesh raised one by half in one metal, and made a large imaginary one real in another.", "The spectrum is that of this magnetic state, and weak moments that the real metal lacks could hide an instability.", "The dispersion's lines are in the reciprocal axes of the conventional cell, and run from Γ up to the wave that doubles the primitive cell. A point with * is interpolated, which is least sure for the lowest branches, and can make a real mode imaginary.", "A negative frequency is an imaginary one.", "Wavevectors q are in the reciprocal axes of the conventional cell.", "The remaining notes are on the crystal's structure and ground state.", "r²SCAN can give a metal moments that are too large, or that the real one lacks, and can choose the wrong order."], "caution": "Some of these results are doubtful; see the notes after them.", "structure": {"cell": {"a": 4.833, "b": 4.963, "c": 7.27, "alpha": 103.61, "beta": 105.49, "gamma": 94.97}, "sites": [["Ba", "2i", 0.294, 0.3308, 0.6906], ["Ga", "1a", 0, 0, 0], ["F", "2i", 0.0111, 0.7954, 0.7416], ["F", "2i", 0.1759, 0.7474, 0.1292], ["F", "2i", 0.3011, 0.7687, 0.5132], ["F", "2i", 0.3586, 0.2233, 0.0447]], "relaxed_in": "r²SCAN", "starting_structure": "a calculated one from the Alexandria database"}, "values": {"has_imaginary_modes": true, "most_imaginary_frequency_cm-1": -51, "most_imaginary_at": "q = (0, 1/2, 1/2)", "highest_frequency_cm-1": 531, "optical_frequencies_at_gamma_cm-1": [70, 80, 88, 96, 102, 105, 117, 125, 143, 146, 150, 157, 164, 176, 187, 199, 213, 223, 233, 249, 251, 270, 270, 297, 322, 375, 392, 486, 506, 529], "frequencies_at_zone_boundary_cm-1": {"q = (0, 1/2, 1/2)": [-51, 49, 63, 66, 69, 82, 88, 94, 110, 122, 124, 143, 144, 148, 160, 172, 174, 178, 198, 202, 222, 243, 244, 262, 276, 282, 286, 322, 377, 396, 483, 509, 528], "q = (1/2, 1/2, 0)": [-36, 25, 45, 66, 76, 92, 100, 107, 114, 124, 132, 138, 143, 149, 151, 170, 181, 188, 193, 203, 210, 235, 250, 256, 271, 284, 286, 322, 395, 399, 479, 506, 529], "q = (1/2, 1/2, 1/2)": [-35, 26, 58, 59, 78, 79, 106, 106, 112, 123, 125, 132, 150, 153, 162, 169, 172, 185, 200, 211, 212, 236, 246, 254, 274, 281, 293, 319, 394, 399, 479, 505, 530], "q = (1/2, 0, 0)": [29, 50, 62, 64, 79, 81, 86, 100, 115, 126, 128, 139, 141, 146, 163, 168, 174, 180, 192, 200, 211, 242, 245, 264, 267, 275, 288, 330, 373, 394, 488, 506, 529], "q = (0, 1/2, 0)": [29, 31, 43, 55, 72, 78, 90, 90, 108, 131, 139, 140, 141, 150, 152, 159, 172, 178, 214, 215, 226, 240, 249, 258, 273, 277, 288, 328, 377, 391, 484, 509, 527], "q = (1/2, 0, 1/2)": [36, 51, 55, 57, 75, 86, 89, 105, 117, 123, 128, 132, 132, 156, 157, 169, 171, 185, 196, 201, 206, 231, 257, 264, 273, 274, 295, 320, 374, 392, 492, 505, 531], "q = (0, 0, 1/2)": [47, 48, 58, 61, 69, 80, 86, 102, 103, 112, 127, 137, 147, 150, 156, 171, 173, 185, 186, 194, 226, 238, 254, 264, 269, 270, 297, 316, 375, 394, 484, 505, 531]}, "dispersion_cm-1": {"(ζ, 0, 0)": {"ζ = 0": [0, 0, 0, 70, 80, 88, 96, 102, 105, 117, 125, 143, 146, 150, 157, 164, 176, 187, 199, 213, 223, 233, 249, 251, 270, 270, 297, 322, 375, 392, 486, 506, 529], "ζ = 1/4*": [34, 39, 54, 59, 77, 84, 94, 98, 112, 120, 129, 141, 143, 148, 159, 165, 176, 181, 196, 206, 213, 238, 246, 257, 271, 277, 290, 327, 374, 394, 487, 506, 529], "ζ = 1/2": [29, 50, 62, 64, 79, 81, 86, 100, 115, 126, 128, 139, 141, 146, 163, 168, 174, 180, 192, 200, 211, 242, 245, 264, 267, 275, 288, 330, 373, 394, 488, 506, 529]}, "(0, ζ, 0)": {"ζ = 0": [0, 0, 0, 70, 80, 88, 96, 102, 105, 117, 125, 143, 146, 150, 157, 164, 176, 187, 199, 213, 223, 233, 249, 251, 270, 270, 297, 322, 375, 392, 486, 506, 529], "ζ = 1/4*": [29, 34, 51, 55, 67, 83, 91, 96, 110, 121, 129, 142, 147, 150, 156, 159, 174, 183, 206, 214, 226, 232, 251, 255, 270, 277, 292, 325, 375, 392, 486, 507, 528], "ζ = 1/2": [29, 31, 43, 55, 72, 78, 90, 90, 108, 131, 139, 140, 141, 150, 152, 159, 172, 178, 214, 215, 226, 240, 249, 258, 273, 277, 288, 328, 377, 391, 484, 509, 527]}, "(0, 0, ζ)": {"ζ = 0": [0, 0, 0, 70, 80, 88, 96, 102, 105, 117, 125, 143, 146, 150, 157, 164, 176, 187, 199, 213, 223, 233, 249, 251, 270, 270, 297, 322, 375, 392, 486, 506, 529], "ζ = 1/4*": [26, 33, 43, 64, 74, 83, 96, 102, 104, 117, 127, 134, 147, 154, 156, 167, 175, 185, 191, 202, 228, 235, 250, 259, 270, 271, 297, 319, 375, 393, 485, 505, 530], "ζ = 1/2": [47, 48, 58, 61, 69, 80, 86, 102, 103, 112, 127, 137, 147, 150, 156, 171, 173, 185, 186, 194, 226, 238, 254, 264, 269, 270, 297, 316, 375, 394, 484, 505, 531]}}, "density_of_states": {"bin_width_cm-1": 40, "percent_of_modes": [4, 11, 12, 17, 12, 9, 11, 5, 2, 6, 0, 0, 6, 3], "percent_imaginary": 1.4}, "mean_frequency_cm-1": null, "zero_point_energy_meV_per_atom": null, "vibrational_entropy_J_per_K_mol_atoms": null, "isochoric_heat_capacity_J_per_K_mol_atoms": null}, "ground_state": {"method": "r²SCAN", "program": "our DFT code", "energy_above_hull_meV_per_atom": 68, "magnetic_order": "ferromagnetic"}, "notes_on_the_results": {"notes": ["The imaginary modes weren't calculated again with more k-points, although too few can make one where the bands are steep.", "There are imaginary modes at 5 of the 12 wavevectors that were calculated. The lowest calculated mode is 51i cm⁻¹ at q = (0, 1/2, 1/2). It has 54% of its kinetic energy on Ba and 39% on F. F moves furthest. So in r²SCAN the crystal would distort at 0 K, but that functional can invent such a mode in a magnetic metal. In our test it gave a stable ferromagnet (hcp Co) a mode of about 250i cm⁻¹ in two codes, where PBEsol has a real one at 266 cm⁻¹.", "The sums over the modes don't count as values, since they need every mode to be real. With every imaginary mode, which is 1.4% of all, taken as a real one of the same size, the sums over the zone give a mean frequency of 207 cm⁻¹, a zero-point energy of 38.5 meV per atom, and at 298 K an entropy of 32.1 and a heat capacity of 22.5 J/(K·mol of atoms). The lowest gap in the spectrum runs from 297 to 316 cm⁻¹.", "It's calculated as a metal, without LO–TO splitting, so if the real crystal has a gap, the top of each band of modes may be too low.", "The forces are those of its calculated ferromagnetic order at 0 K.", "The remaining notes are on the crystal's structure and ground state.", "The ground state's Fermi level lies about 0.2 eV below a gap of about 7.4 eV, with 1 hole between them for every 11 atoms. The crystal's carriers and moments are those of holes in its anions' p bands. A functional without exact exchange spreads such holes too far, and so can a hybrid on the same symmetric structure. A real crystal would probably trap them, on single anions or in bonds between two, and not be a magnetic metal."]}, "run_times": {"this_property": ["Our DFT code, r²SCAN single point, 231 runs (spin-polarised): from 26 s (11 atoms, 576 k-points) to 19 min (44 atoms, 144 k-points) on 16 vCPUs, summing to 13 h.", "phonopy, phonon spectrum and thermal properties from given force constants (11 atoms): 3 s on 4 vCPUs (AMD EPYC).", "phonopy, phonon density of states from given force constants (11 atoms): 2 s on 4 vCPUs (AMD EPYC).", "phonopy, phonon dispersion from given force constants (11 atoms): 2 s on 4 vCPUs (AMD EPYC).", "Together these used 208 vCPU-hours."]}}